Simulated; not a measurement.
{"formula": "CaLaAsS", "space_group": "R3m", "property": "electric field gradients and quadrupole couplings", "method": {"name": "r²SCAN+rVV10", "program": "dft", "known_error": "In our tests on 74 crystals, 83 quadrupole couplings of various elements lay typically 10% from the measured ones, and within 25% four times in five, though small ones can be far off."}, "notes": ["The gradients are for atoms at rest. Vzz is the tensor's principal value of largest size. A coupling is the size of eQVzz/h, for the isotope's tabulated quadrupole moment Q (Stone, IAEA, INDC(NDS)-0833, 2021)."], "caution": "The crystal's structure or ground state is in some doubt; see the notes after the results.", "values": {"sites": {"Ca": {"Vzz_1e21_V_per_m2": 0.25, "asymmetry": 0.0, "isotope": "43Ca", "quadrupole_coupling_size_MHz": 0.247, "highest_NQR_line_MHz": 0.053}, "La": {"Vzz_1e21_V_per_m2": 2.1, "asymmetry": 0.0, "isotope": "139La", "quadrupole_coupling_size_MHz": 10.5, "highest_NQR_line_MHz": 2.24}, "As": {"Vzz_1e21_V_per_m2": 2.47, "asymmetry": 0.0, "Vzz_axis": "along c", "isotope": "75As", "quadrupole_coupling_size_MHz": 18.5, "highest_NQR_line_MHz": 9.27}, "S": {"Vzz_1e21_V_per_m2": -1.34, "asymmetry": 0.0, "isotope": "33S", "quadrupole_coupling_size_MHz": 2.24, "highest_NQR_line_MHz": 1.12}}}, "structure": {"cell": {"a": 4.251, "c": 20.374}, "sites": [["Ca", "3a", 0, 0, 0], ["La", "3a", 0, 0, 0.4983], ["As", "3a", 0, 0, 0.7497], ["S", "3a", 0, 0, 0.2511]], "relaxed_in": "r²SCAN+rVV10", "starting_structure": "a calculated one from the Alexandria database"}, "ground_state": {"method": "r²SCAN+rVV10", "program": "dft", "energy_above_hull_meV_per_atom": 94, "magnetic_order": "none"}, "notes_on_the_results": {"notes": ["By Löwdin's projections, As's p orbital along the axis of Vzz holds 1.37 electrons, and the two across it 1.37 each on average. These counts move charge from anions to cations, so they compare only between sites with like neighbours, and to about 0.03 electron. In our tests an imbalance of under 0.2 electron followed the gradient poorly.", "The remaining notes are on the crystal's structure and ground state.", "At its size, the gap in r²SCAN+rVV10 is typically 20 to 40% too narrow, by our tests, and can be under half the real one."]}, "run_times": {"this_property": ["r²SCAN+rVV10 single point with electric field gradients (4 atoms, 392 k-points): 11 s on 4 vCPUs (AMD EPYC).", "r²SCAN+rVV10 single point (4 atoms, 392 k-points): 7 s on 4 vCPUs (AMD EPYC).", "Together these used 72 vCPU-seconds."]}}